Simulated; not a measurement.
{"property": "adsorption energy", "adsorbate": "Si2Cl6", "adsorbate_name": "hexachlorodisilane", "adsorbate_formula": "Cl6Si2", "surface": "dried amorphous SiO₂, with strained, exposed Si and 1.4 free OH per nm²", "series": ["Adsorption of Si2Cl6 on amorphous SiO₂, changing how the surface is ended"], "definition": "The energy of the slab with one adsorbate, less those of the relaxed clean slab and the free adsorbate, so that a negative one means binding. It has no zero-point, thermal or spin–orbit term.", "method": "Plane-wave PAW DFT, with a dipole correction and Gaussian smearing of 0.01 eV, extrapolated to none. r²SCAN+rVV10 relaxed the slabs at a cutoff of 570 eV with the Γ point. rev-vdW-DF2, RPBE-D3, HSE06-D3 and ωB97M-V are self-consistent single points on those structures, at 510 eV (570 for ωB97M-V). D3 is the dftd3 library's, with zero damping for RPBE and Becke–Johnson damping for HSE06. The free adsorbate is in a box, at Γ. The DFT code's cutoffs are the middle of a smooth edge, and its single points have its search for lower electronic states. The slab's runs have no spin, and that with the adsorbate was tested for a magnetic state.", "slab": "The slab was cut from a glass that the learned potential PET-MAD-S 1.6 quenched from the melt, and that r²SCAN+rVV10 relaxed to zero stress. Its lower part is held, and the cut bonds there are capped with H or OH. That potential chose which silanols to condense, and annealed the top, and r²SCAN+rVV10 then chose among several forms. Its cell has 58 O, 29 Si and 8 H, and one adsorbate on one side, which is 0.69 per nm².", "search": "The learned potential PET-MAD with D3 and another learned potential proposed poses from 240 starts and 48 further moves. DFT took a few steps in 13 trials, and went on to relax 4. The search was for the whole molecule, and didn't look for its reactions, whose products may lie much lower. Starts were put in contact, so a barrier may lie between the gas and a structure here.", "known_errors": "Against 14 measured energies of small molecules on hydroxylated silica, r²SCAN+rVV10 failed our check. It missed them by 0.51 eV on average (95% of their mean), mostly binding too strongly, and changes between like cases by 0.30 eV (326%). The other methods' errors in the energies were 83% in rev-vdW-DF2, 78% in RPBE-D3, 101% in HSE06-D3 and 93% in ωB97M-V. All but one of those cases set a powder against the best site of a small patch of glass, which has deep hollows and strained Si. They leave out additions across a Si–O bond, by a rule made after the first results. On quartz, the one crystal, r²SCAN+rVV10's error was 5%. None of those adsorbates had Cl or Si. In 76 adsorptions of molecules on silicon and, less often, its oxide and nitride, mostly weak ones, the mean differences from our values corrected to CCSD(T) were 8% (0.05 eV) for r²SCAN+rVV10, 10% for rev-vdW-DF2, 12% for ωB97M-V, 15% for RPBE-D3 and 17% for HSE06-D3. In 70 random cases, two searches that were at least as thorough as this one differed by over 0.05 eV in five (by up to 1.2 eV, or about 50%), and in a sixth only one of them found a minimum with the molecule whole. So a lower structure is missed in a few per cent or more. In 25 cases, 1.3 to 2 times the area moved the energy by 0.02 eV on average (1%), and 0.19 at most. In 27 cases on nine crystalline faces, a slab half as thick again moved it by 0.01 eV on average (1%) and 0.08 at most, but on rutile TiO₂(110) the thickness moved it by up to 0.3 eV (12%). ", "notes": ["This is one patch of 1.5 nm² of one glass, whose sites differ from each other and from other patches'. It has strained small rings, and hollows about 5 Å deep. Its two silanols are a vicinal pair, with no hydrogen bond. One top Si is strongly flattened, and may be unusually reactive.", "The energies here count from a higher, metastable form."], "adsorption_energy_eV": {"r²SCAN+rVV10": -0.75, "rev-vdW-DF2": -0.66, "RPBE-D3": -0.67, "HSE06-D3": -0.95, "ωB97M-V": -0.84}, "lower_product_from_another_start": {"about": "So in r²SCAN+rVV10 the whole adsorbate is at best metastable. The barrier to this wasn't calculated and may be high, and other products may lie lower.", "binding": "It is split into Cl5Si2 (bonded to the surface's O) and Cl (bonded to the surface's Si). Within the adsorbate 1 Si–Cl bond opened. Within the slab 1 Si–O bond opened."}, "log10_of_the_desorption_rate_per_s": {"about": "Only an estimate, which takes the binding energy for the barrier. Its prefactor of 1e16 per second is assumed, and could be off by two or three powers of ten. Each 0.1 eV of error in the energy is about another, and r²SCAN+rVV10 mostly binds too strongly, so the true rate is probably higher, and may lie outside the range. A reaction may come first.", "150 °C": {"r²SCAN+rVV10": 7, "range_over_the_functionals": [5, 8]}, "300 °C": {"r²SCAN+rVV10": 9, "range_over_the_functionals": [8, 10]}}, "in_r²SCAN+rVV10": {"geometry": {"about": "A bond here is a distance within 0.4 Å of the sum of two covalent radii, or 0.3 Å with H.", "binding": "No atom of it is within bonding distance of the surface, and it has no ordinary hydrogen bond.", "pair_that_comes_nearest_to_a_bond_ang": {"adsorbate Cl to surface H": 2.64}, "height_of_its_lowest_Cl_over_the_outermost_O_ang": -1.34, "its_most_changed_bonds_free_and_adsorbed_ang": {"Si–Si": [[2.327, 2.353]], "Si–Cl": [[2.033, 2.051], [2.033, 2.027], [2.034, 2.039], [2.034, 2.032]]}, "largest_move_in_the_slab_but_for_H_ang": {"O": 0.08}, "shortest_distance_to_its_periodic_images_ang": 6.77}, "parts_of_the_energy_eV": {"straining_the_slab": 0.01, "straining_the_adsorbate": 0.06, "joining_the_two_in_those_shapes": -0.82}, "rVV10's_term_within_the_whole_eV": -0.57, "bader_charges_e": {"net_on_the_adsorbate's_atoms": 0.03}, "dipole_of_the_free_adsorbate_debye": 0.0, "shift_of_the_vacuum_level_on_adsorption_eV": -0.01, "other_relaxed_structures": [{"binding": "No atom of it is within bonding distance of the surface. It accepts 1 hydrogen bond.", "energy_from_the_same_zero_eV": -0.58}], "structure": {"about": "In Å, from the slab's nearest atom, with z along the outward normal.", "cell_ang": [[12.048, 0.0, 0.0], [-0.184, 12.041, 0.0], [0.0, 0.0, 31.0]], "adsorbate": ["Si 2.70 -1.79 0.78", "Cl 4.85 -0.06 -1.58", "Si 4.24 -0.07 0.36", "Cl 3.51 1.76 0.85", "Cl 5.82 -0.48 1.58", "Cl 1.67 -1.32 2.47", "Cl 1.34 -2.16 -0.72", "Cl 3.74 -3.52 1.06"], "nearest_atoms_of_the_slab": ["H 0.00 0.00 0.00", "O 0.43 0.85 -0.08", "O 2.16 0.20 -3.33", "O 2.50 -2.49 -3.79", "O 5.45 -5.32 -1.13", "O 7.63 -1.48 -2.79", "O 8.29 -0.27 -0.72", "O 6.67 -2.87 -0.99", "O -1.45 -2.84 -2.66", "O 2.33 2.88 -2.30", "Si 7.94 -1.79 -1.23", "O 0.90 -4.55 -3.50", "O 7.57 2.16 -0.41", "Si 1.76 -1.11 -4.24", "O 0.15 -1.28 -4.11", "O 0.48 3.37 -0.62", "Si 2.43 -4.13 -3.83", "O 4.49 2.69 -4.32"]}}, "orbital_levels_from_the_vacuum_eV": {"about": "A thin slab's edges differ from a thick crystal's, and may be those of either face. An empty level within 1.2 eV of the vacuum is left out.", "r²SCAN+rVV10": {"clean_slab_over_the_whole_zone": {"highest_filled": -8.0, "lowest_empty": -2.19}, "free_adsorbate": {"highest_filled": -7.79, "lowest_empty": -1.72}, "with_the_adsorbate_on_the_mesh": {"highest_filled": -7.88, "lowest_empty": -2.19, "shares_of_those_on_the_adsorbate": [0.95, 0.09]}}, "HSE06": {"clean_slab_over_the_whole_zone": {"highest_filled": -8.93, "lowest_empty": -2.01}, "free_adsorbate": {"highest_filled": -8.34, "lowest_empty": -1.53}, "with_the_adsorbate_on_the_mesh": {"highest_filled": -8.4, "lowest_empty": -1.97, "shares_of_those_on_the_adsorbate": [0.98, 0.07]}}}, "runs_below": "They are those on the slab with its adsorbate, and any that ran out of memory. The references' had like inputs, and are left out with their warnings. The first steps were stopped after six on purpose, which the DFT code can call a failure.", "run_times": ["relaxations with a learned potential, and not DFT (103 atoms): 14 s on one shared H100.", "search for poses with the learned potential PET-MAD-S 1.6.0 and D3 (103 atoms): 1,198 s on 16 vCPUs (AMD EPYC).", "r²SCAN+rVV10 first steps from several poses in the DFT code, 4 runs (103 atoms): 108 to 361 s each on 8 vCPUs (AMD EPYC, Intel Xeon).", "r²SCAN+rVV10 relaxation, 4 runs (103 atoms): 106 to 316 s each on 8 vCPUs (AMD EPYC, Intel Xeon).", "r²SCAN+rVV10 single point, 3 runs (103 atoms): 75 to 322 s each on 8 vCPUs (AMD EPYC, Intel Xeon).", "rev-vdW-DF2 and RPBE single points, 2 runs (103 atoms): 30 to 43 s each on 8 vCPUs (AMD EPYC).", "HSE06 single point, 2 runs (103 atoms): 212 to 346 s each on 8 vCPUs (AMD EPYC).", "run in the DFT code that needed more memory: 552 s on 8 vCPUs (AMD EPYC).", "ωB97M-V single point (103 atoms): 471 s on 16 vCPUs (AMD EPYC).", "ωB97M-V single point (103 atoms): 916 s on 8 vCPUs (AMD EPYC)."]}